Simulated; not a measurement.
{"formula": "BP", "space_group": "P6_3mc", "property": "band gap under pressure", "method": {"name": "r²SCAN, from cells of slightly less and more volume with the shape and atoms relaxed, at 0 K", "program": "dft", "known_error": "In our tests of r²SCAN on nine mostly stiff crystals without moments, the gap's dE/d ln V was on average 1.0 eV from the measured one and its dE/dP 7 meV per GPa, though a soft crystal's error per GPa can be many times that."}, "notes": ["The remaining notes are on the crystal's structure and ground state.", "A real form can lie above another if it is made at high pressure or temperature. DFT can also misrank two forms, as r²SCAN puts rutile above anatase, and hcp Co above bcc.", "The gap in r²SCAN is typically 20 to 30% too narrow, by our tests."], "caution": "Some of these results are doubtful; see the notes after them.", "values": {"gap_slope_with_pressure_meV_per_GPa": -28.0, "gap_slope_with_log_volume_eV": 4.75, "least_direct_gap_slope_with_log_volume_eV": -0.07, "hydrostatic_bulk_modulus_GPa": 170}, "measured": ["Measured on BP (F-43m): bulk modulus 172 GPa.", "Measured on BP (zinc blende, F-43m): bulk modulus 173 GPa (elastic measurements).", "Measured on BP (cubic, F-43m): bulk modulus 165 GPa."], "structure": {"cell": {"a": 3.191, "c": 5.295}, "sites": [["B", "2b", "1/3", "2/3", 0], ["P", "2b", "1/3", "2/3", 0.3742]], "relaxed_in": "r²SCAN", "starting_structure": "a calculated one from the Materials Project"}, "ground_state": {"method": "r²SCAN", "program": "dft", "energy_above_hull_meV_per_atom": 14, "band_gap_eV": 1.2, "magnetic_order": "none"}, "notes_on_the_results": {"notes": ["With 2% less and more volume (steps of 0.02 in ln V), and the shape and atoms relaxed, the pressure changes by +3.52 and −3.26 GPa, which is a bulk modulus of 170 GPa. Each 1% of volume changes a by 0.34% and c by 0.33%.", "The r²SCAN gap changes by −96 meV when squeezed and by +94 meV when stretched, so dE/d ln V is 4.75 eV and dE/dP is −28.0 meV per GPa.", "The least direct gap changes by +2 meV when squeezed and by −1 meV when stretched, so its dE/d ln V is −0.07 eV and its dE/dP is 0.4 meV per GPa.", "A slope of under 1 eV in the volume is within the method's error, so even its sign is unsure.", "The remaining notes are on the crystal's structure and ground state.", "The crystal lies 14 meV per atom above another structure of this formula, a measured one (COD 1541726) in space group F-43m."]}, "run_times": {"this_property": ["r²SCAN relaxation in a fixed cell, 5 runs (4 atoms, 1,008 k-points): from 5 s (1 step) to 10 s (3 steps) on 4 vCPUs (AMD EPYC), summing to 38 s.", "r²SCAN single point with band energies, 3 runs (4 atoms, 245 k-points, bands at 61 k-points): 2 to 3 s each on 4 vCPUs (AMD EPYC), summing to 7 s.", "Together these used 3.0 vCPU-minutes."]}}